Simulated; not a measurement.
{"material": "amorphous SiO₂/largely crystalline HfO₂ with an oxide layer of 50% Ba and 50% Ga", "family": "dipole layers between amorphous silica and largely crystalline hafnia", "design": {"dopant": "Ga", "codopant": "Ba", "share": 50}, "added_cations_1e14_per_cm2": {"Ba": 3.63, "Ga": 3.63}, "method": "Learned potentials made this structure. NEP89 quenched the two films, and PET-MAD relaxed them, and then, with every mass set to 25 u, melted the middle of the stack at 5000 K, held it at 3200 K for 4.5 ps, cooled it to 1400 K in 9 ps and then to 100 K, and relaxed it. r²SCAN at 500 eV (PAW, Γ point, dipole correction) then relaxed it for up to 12 steps, towards 0.12 eV/Å. Atoms tagged 0 stayed where the potentials put them, and those tagged 2 moved as one body. The undoped stacks' and crystalline oxides' values were calculated beforehand in the DFT code, with the same PAW files. A threshold shift is the vacuum step of a blank, which is the same stack with a layer of HfO₂, less this stack's.", "check_against_measurements": "This method missed its check: for six elements, differences between mean shifts were 0.32 V off, where 0.25 was allowed and predicting no change gives 0.44. That supports a large change's direction, and not its size. The other quantities are unchecked. No measured shift was compared for Ba. No measured shift was compared for Ga.", "limits": "There is no silicon channel, gate metal or fixed charge, and the layer was put at the interface by hand. The potentials have no explicit long-range electrostatics. PET-MAD's energies favour large dipoles more than r²SCAN's do, so it probably exaggerates differences between layers. The slab's free faces can set its gap. The melt's height is fixed by an assumed volume for each oxide, which the added thickness mostly repeats.", "note": "This is one small glass. Its step scatters from glass to glass by 0.6 to 1.2 V, depending on the layer, so only the mean of many is a prediction. A state's shares are as the DFT code divides it among the atoms, and another division would give other shares.", "zero_of_the_shifts": "The blank only adds HfO₂ to HfO₂, which should shift nothing, yet its vacuum step lies 0.26 ± 0.05 V from that of the stack with no layer, for an unknown cause. So the zero of these shifts is unsure by about that much, and those from the blank were mostly more negative than the measured ones.", "threshold_shift_of_all_cells_V": {"mean": -0.695, "standard_error": 0.082, "cells": 128, "mean_from_the_stack_with_no_layer": -0.43}, "r2SCAN": {"vacuum_step_hafnia_less_silica_eV": -0.754, "slab_gap_eV": 4.34, "highest_filled_state_shares": {"O": 0.93, "Si": 0.0, "Hf": 0.04, "Ba": 0.01, "Ga": 0.01}, "lowest_empty_state_shares": {"O": 0.62, "Si": 0.09, "Hf": 0.09, "Ba": 0.04, "Ga": 0.15}, "threshold_shift_V": -0.628, "largest_force_left_eV_per_angstrom": 1.166, "dopants": {"Ba": {"effective_coordination_number": 6.92, "oxygen_bond_angstrom": 2.786, "share_of_its_oxygens_on_Si": 0.58, "share_of_its_oxygens_on_Hf": 0.42}, "Ga": {"effective_coordination_number": 3.81, "oxygen_bond_angstrom": 1.846, "share_of_its_oxygens_on_Si": 0.47, "share_of_its_oxygens_on_Hf": 0.47}}, "Si_O_Si_bridges": 44, "oxygens_on_one_Si": 9, "O_O_bonds": 0}, "structure_from_the_learned_potentials": {"cell_angstrom": [10.5, 10.5, 29.0], "elements": "O O O O O O O O Si O Si O O O Si O Si O O Si O Si O O Si Si Si O O O Si O O O Si O Si O O O Si O O O O O O O O Si Si Si Si O Si O O O O Si O O Si O Si O Si O O O Si Si Hf O O Hf Hf O O O O Hf O O O O O Hf O Hf O O O O Hf O O Hf O Hf O Hf O O O O O O Hf O O O O Hf Hf Hf O Hf O O Hf O O O Hf O Hf O O O Hf Hf O O Hf O Hf O O O Hf O Hf O O O O O O O Ba Ba Ba O O O Ga Ga O Ga Ga Ba", "tags": "001010101101101100101000000111100101010101101000101000101111001110101011212122221212212111121121211212122211222212112122112122122122112111121211111111111111111111", "positions_angstrom": [[5.346, 7.885, 5.479], [6.791, 5.822, 5.88], [8.16, 0.811, 15.533], [0.037, 2.566, 6.695], [7.038, 7.026, 11.984], [3.437, 4.273, 8.114], [9.801, 6.02, 12.256], [1.665, 0.792, 5.726], [2.496, 8.012, 10.598], [3.475, 1.29, 14.344], [1.586, 2.216, 6.489], [7.269, 5.403, 9.856], [2.582, 9.649, 11.209], [2.336, 8.826, 7.225], [7.183, 0.589, 9.506], [1.869, 3.458, 10.025], [7.77, 0.373, 6.327], [4.191, 5.452, 5.855], [8.455, 3.753, 12.475], [1.474, 7.513, 7.702], [5.475, 3.075, 14.52], [8.383, 5.905, 6.149], [7.542, 0.557, 7.923], [5.347, 9.317, 7.675], [9.937, 8.491, 5.939], [5.214, 8.133, 8.79], [2.143, 9.734, 5.864], [2.15, 1.642, 11.834], [8.356, 0.436, 12.97], [4.019, 8.299, 9.814], [1.527, 0.142, 11.985], [5.153, 6.782, 7.874], [8.458, 3.424, 8.014], [3.088, 4.135, 12.34], [2.932, 2.97, 8.929], [6.852, 2.126, 10.076], [5.375, 6.476, 6.277], [7.258, 8.908, 14.334], [8.534, 5.994, 7.774], [3.224, 6.975, 11.663], [9.028, 3.075, 6.516], [8.245, 10.262, 10.395], [9.634, 4.539, 10.054], [8.937, 9.77, 6.028], [0.507, 3.692, 12.22], [9.098, 7.178, 5.402], [3.725, 9.862, 5.423], [1.899, 6.135, 6.922], [0.04, 0.17, 11.288], [8.52, 4.809, 8.884], [7.471, 6.948, 10.396], [2.922, 4.879, 6.683], [5.168, 9.394, 6.046], [10.449, 7.977, 7.393], [7.484, 0.026, 14.364], [0.84, 8.941, 5.16], [6.597, 8.041, 9.623], [1.199, 10.33, 13.511], [9.036, 7.348, 10.163], [1.95, 3.226, 11.632], [6.382, 10.398, 5.614], [2.355, 1.893, 7.875], [9.097, 10.168, 11.772], [4.206, 2.359, 9.714], [4.924, 1.733, 13.877], [8.192, 1.866, 5.819], [5.336, 1.659, 10.595], [2.261, 3.598, 5.891], [1.791, 7.338, 9.246], [8.988, 4.465, 5.664], [10.014, 7.407, 11.453], [9.64, 4.445, 11.712], [3.968, 2.411, 23.415], [9.776, 9.795, 18.765], [2.679, 4.164, 23.785], [5.522, 7.75, 18.314], [1.302, 4.163, 22.315], [0.18, 9.413, 22.019], [7.96, 5.906, 21.825], [7.955, 9.408, 21.824], [3.923, 4.315, 19.308], [3.965, 9.411, 23.416], [7.996, 6.063, 14.733], [5.433, 5.912, 22.017], [5.119, 7.661, 23.836], [6.778, 4.19, 20.182], [2.706, 9.411, 21.833], [3.326, 7.105, 15.442], [9.241, 7.444, 19.701], [0.277, 4.053, 18.384], [4.279, 0.631, 20.12], [7.924, 7.66, 23.777], [7.133, 0.633, 20.157], [4.476, 6.477, 13.979], [1.302, 7.664, 22.317], [1.564, 7.742, 20.216], [2.674, 0.661, 23.787], [3.008, 9.393, 19.692], [9.826, 7.443, 16.833], [3.97, 5.911, 23.413], [1.667, 2.606, 18.109], [6.554, 4.163, 22.31], [4.41, 9.449, 18.136], [10.365, 7.664, 23.84], [5.121, 4.162, 23.838], [2.676, 7.664, 23.788], [9.631, 4.486, 16.779], [1.501, 4.15, 20.219], [9.213, 9.411, 23.408], [2.71, 5.915, 21.832], [0.183, 2.413, 22.019], [5.429, 9.413, 22.02], [1.302, 5.937, 18.277], [9.215, 2.412, 23.409], [5.59, 0.625, 18.582], [0.668, 0.707, 18.122], [5.116, 0.662, 23.84], [3.094, 2.447, 19.574], [7.923, 0.664, 23.773], [10.363, 0.662, 23.837], [0.301, 7.87, 18.446], [6.849, 2.218, 18.155], [7.926, 4.164, 23.786], [6.701, 7.622, 20.139], [6.546, 0.663, 22.308], [7.957, 2.42, 21.825], [8.128, 9.247, 19.704], [0.186, 5.914, 22.024], [10.368, 4.161, 23.839], [4.427, 6.63, 17.051], [1.3, 0.663, 22.315], [9.215, 5.91, 23.411], [5.071, 1.888, 12.167], [1.725, 9.303, 18.103], [6.549, 7.663, 22.307], [4.055, 7.473, 19.687], [2.744, 5.844, 19.738], [6.872, 9.362, 18.176], [1.69, 0.662, 19.988], [2.708, 2.409, 21.833], [7.891, 5.868, 19.717], [5.43, 2.413, 22.02], [8.028, 2.571, 19.65], [9.725, 2.098, 18.642], [4.214, 1.918, 17.952], [7.214, 6.222, 17.814], [0.975, 7.898, 11.387], [1.903, 6.058, 14.564], [5.919, 0.446, 14.076], [5.67, 0.112, 10.104], [9.736, 2.528, 14.729], [5.401, 3.995, 16.963], [4.906, 8.867, 12.581], [1.04, 0.731, 16.189], [9.242, 4.399, 19.624], [9.222, 8.577, 12.377], [2.854, 5.826, 13.024], [8.72, 6.082, 16.418], [3.196, 8.988, 15.082], [7.995, 7.442, 13.597], [2.256, 0.069, 14.989], [6.067, 4.575, 12.59]]}, "structure_after_r2SCAN": {"cell_angstrom": [10.5, 10.5, 29.0], "elements": "O O O O O O O O Si O Si O O O Si O Si O O Si O Si O O Si Si Si O O O Si O O O Si O Si O O O Si O O O O O O O O Si Si Si Si O Si O O O O Si O O Si O Si O Si O O O Si Si Hf O O Hf Hf O O O O Hf O O O O O Hf O Hf O O O O Hf O O Hf O Hf O Hf O O O O O O Hf O O O O Hf Hf Hf O Hf O O Hf O O O Hf O Hf O O O Hf Hf O O Hf O Hf O O O Hf O Hf O O O O O O O Ba Ba Ba O O O Ga Ga O Ga Ga Ba", "tags": "001010101101101100101000000111100101010101101000101000101111001110101011212122221212212111121121211212122211222212112122112122122122112111121211111111111111111111", "positions_angstrom": [[5.346, 7.885, 5.479], [6.791, 5.822, 5.88], [7.698, 0.921, 15.624], [0.037, 2.566, 6.695], [7.11, 7.039, 11.95], [3.437, 4.273, 8.114], [9.954, 6.0, 12.171], [1.665, 0.792, 5.726], [2.519, 7.977, 10.582], [3.659, 1.305, 14.227], [1.586, 2.216, 6.489], [7.274, 5.435, 9.83], [2.644, 9.656, 11.045], [2.336, 8.826, 7.225], [7.217, 0.593, 9.509], [1.889, 3.446, 10.041], [7.77, 0.373, 6.327], [4.191, 5.452, 5.855], [8.364, 3.884, 12.441], [1.474, 7.513, 7.702], [5.746, 3.089, 14.213], [8.383, 5.905, 6.149], [7.542, 0.557, 7.923], [5.347, 9.317, 7.675], [9.937, 8.491, 5.939], [5.214, 8.133, 8.79], [2.143, 9.734, 5.864], [2.177, 1.613, 11.815], [8.628, 0.422, 13.142], [4.061, 8.212, 9.84], [1.602, 0.094, 11.886], [5.153, 6.782, 7.874], [8.458, 3.424, 8.014], [3.036, 4.111, 12.358], [2.932, 2.97, 8.929], [6.866, 2.134, 10.024], [5.375, 6.476, 6.277], [7.308, 8.904, 14.357], [8.534, 5.994, 7.774], [3.212, 6.938, 11.679], [9.028, 3.075, 6.516], [8.236, 10.325, 10.5], [9.629, 4.519, 10.039], [8.937, 9.77, 6.028], [0.439, 3.574, 12.202], [9.098, 7.178, 5.402], [3.725, 9.862, 5.423], [1.899, 6.135, 6.922], [0.097, 0.175, 11.235], [8.52, 4.809, 8.884], [7.523, 6.984, 10.355], [2.922, 4.879, 6.683], [5.168, 9.394, 6.046], [10.449, 7.977, 7.393], [7.454, 0.029, 14.302], [0.84, 8.941, 5.16], [6.635, 8.06, 9.58], [1.379, 10.118, 13.386], [9.088, 7.36, 10.122], [1.918, 3.191, 11.649], [6.382, 10.398, 5.614], [2.355, 1.893, 7.875], [9.189, 10.194, 11.81], [4.248, 2.332, 9.578], [5.057, 1.766, 13.667], [8.192, 1.866, 5.819], [5.345, 1.63, 10.472], [2.261, 3.598, 5.891], [1.809, 7.304, 9.237], [8.988, 4.465, 5.664], [10.076, 7.402, 11.407], [9.63, 4.432, 11.703], [5.192, 2.903, 22.819], [10.957, 10.29, 18.38], [3.903, 4.656, 23.189], [6.642, 8.174, 17.781], [2.526, 4.655, 21.719], [1.404, 9.906, 21.423], [9.184, 6.398, 21.229], [9.178, 9.9, 21.228], [5.167, 4.74, 18.81], [5.188, 9.903, 22.82], [8.578, 6.262, 14.651], [6.657, 6.404, 21.422], [6.342, 8.153, 23.24], [7.972, 4.682, 19.607], [3.93, 9.904, 21.237], [3.624, 7.06, 15.526], [10.418, 7.928, 19.19], [1.487, 4.536, 17.84], [5.532, 1.101, 19.38], [9.148, 8.152, 23.181], [8.311, 1.146, 19.469], [4.67, 6.307, 13.97], [2.525, 8.156, 21.721], [2.756, 8.156, 19.592], [3.897, 1.154, 23.191], [4.282, 9.93, 19.104], [10.907, 7.886, 16.408], [5.194, 6.403, 22.817], [2.859, 3.034, 17.549], [7.777, 4.655, 21.714], [5.607, 9.883, 17.474], [11.589, 8.156, 23.244], [6.344, 4.654, 23.242], [3.9, 8.156, 23.193], [10.646, 4.888, 16.356], [2.685, 4.773, 19.573], [10.437, 9.903, 22.812], [3.934, 6.407, 21.236], [1.406, 2.906, 21.423], [6.653, 9.906, 21.424], [2.594, 6.468, 17.501], [10.439, 2.904, 22.813], [6.891, 1.103, 17.702], [1.783, 1.206, 17.741], [6.34, 1.155, 23.244], [4.378, 2.871, 18.964], [9.147, 1.156, 23.177], [11.587, 1.154, 23.241], [1.439, 8.424, 17.984], [8.11, 2.838, 17.476], [9.15, 4.657, 23.19], [7.882, 8.088, 19.586], [7.77, 1.155, 21.712], [9.18, 2.912, 21.229], [9.243, 9.712, 19.158], [1.409, 6.406, 21.428], [11.591, 4.653, 23.243], [5.195, 6.928, 16.908], [2.523, 1.155, 21.719], [10.438, 6.402, 22.815], [4.996, 1.95, 11.988], [2.89, 9.854, 17.584], [7.773, 8.155, 21.711], [5.296, 8.063, 19.286], [4.054, 6.371, 19.065], [8.072, 9.714, 17.605], [2.927, 1.165, 19.513], [3.932, 2.901, 21.237], [9.096, 6.352, 19.167], [6.654, 2.906, 21.424], [9.177, 3.1, 19.079], [10.88, 2.627, 18.081], [5.444, 2.418, 17.292], [8.271, 6.693, 17.335], [1.003, 7.981, 11.358], [2.129, 6.069, 14.661], [6.007, 0.414, 13.641], [5.697, 0.084, 10.041], [9.858, 2.468, 15.024], [6.416, 4.566, 16.297], [4.935, 8.78, 12.523], [1.409, 0.972, 15.829], [10.462, 4.892, 19.093], [9.269, 8.578, 12.337], [2.95, 5.8, 13.086], [9.814, 6.502, 15.998], [3.445, 8.876, 14.875], [8.12, 7.518, 13.504], [2.522, -0.015, 14.756], [5.934, 4.544, 12.133]]}, "run_times": ["melt and quench of 2 cells with the learned potential PET-MAD, 64 runs (162 atoms): 2,363 to 5,085 s each on 4 vCPUs (AMD EPYC, Intel Xeon).", "r²SCAN relaxation, 128 runs (162 atoms): 105 to 721 s each on 16 vCPUs (AMD EPYC, Intel Xeon).", "HSE06 single point, 4 runs (162 atoms): 420 to 1,134 s each on 16 vCPUs (AMD EPYC, Intel Xeon)."]}